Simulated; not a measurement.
{"molecule": "IrCp(C2Me2)(CO)", "what": "The cross section and rate for the ionisation of (2-butyne)(carbonyl)(cyclopentadienyl)iridium by electrons, with its polarisability, in the gas", "formula": "C10H11IrO", "ligands": {"Cp": "cyclopentadienyl", "C2Me2": "2-butyne", "CO": "carbonyl"}, "about": "Each species is calculated as one molecule in vacuum, in its lowest form found. Molecules are chosen to fill series, and some have never been made.", "series": ["The ions of MCp(C2Me2)(CO), in the gas", "The ions of IrCp(CO)L (L neutral), in the gas"], "method": {"structure": "The lowest form found of the neutral, a singlet, from starts that the learned potential OrbMol-v2 proposed. It was relaxed in ωB97X-D3(BJ), in PySCF.", "cross_section": "The binary-encounter-Bethe (BEB) model of Kim and Rudd (Phys. Rev. A 50, 3954), a formula with no fitted constant, on the binding and kinetic energies of Hartree–Fock orbitals from PySCF 2.15.1. Those are in def2-TZVP. The level with the largest share (98%) of the orbital that ωB97X-D3(BJ)'s ion lacks is moved to ωB97M-V's vertical ionisation energy, as is any that lies above that, and the others keep Hartree–Fock's energies, which are often too deep. The rates depend strongly on those levels, so they're rougher than the peak. It's the total over all the ions that a collision gives, but leaves out excitation followed by autoionisation. Orbitals of like energies are listed together. Atoms beyond Ne have that basis uncontracted, and SBKJC core potentials, after Huo and Kim (Chem. Phys. Lett. 319, 576). Ionisation from those cores is left out.", "on_G₀W₀'s_levels": "The same sum, on ωB97X-D3(BJ)'s orbitals in that basis, with their binding energies from PySCF's G₀W₀ (density-fitted, by analytic continuation), and with no level moved. Each estimates a band of the photoelectron spectrum, without spin–orbit coupling, though beyond about 20 eV a real band often breaks up into satellites. Levels that DFT puts deeper than 40 eV only keep DFT's energies, and are marked so. A level's make-up is Löwdin's, in the free atoms' orbitals.", "dipole_and_polarisability": "ωB97M-V without its VV10 term, in PySCF, with all electrons in x2c-TZVPPall and diffuse functions. The polarisability is the electronic part alone, from the dipole in small static fields."}, "checks_against_measurements": ["On 1 measured peak cross section of a transition metal's compound, BEB on Hartree–Fock's levels is off by 0.30 Å² (2.0%), but that is too few to judge. BEB on G₀W₀'s levels is off by 9.7%.", "The rates, and the cross sections away from the peak, aren't checked.", "On 23 measured first photoelectron bands of transition metals' compounds (mostly closed shells), G₀W₀ is off by a mean of 0.25 eV (2.6%) and at most 0.7 eV, which passes the limit of 5% that was set beforehand. Their deeper levels aren't checked.", "On 16 measured polarisabilities (of hydrides, halides, three metallocenes and OsO4), ωB97M-V is off by a mean of 0.31 Å³ (3.6%), which passes the limit of 6% that was set beforehand, as do its trends. It had no case like this one, so this counts as unchecked."], "vertical_ionisation_energy_eV": {"ωB97M-V": 7.36, "PBE0-D3(BJ)": 7.28, "r²SCAN-D4": 7.19, "B2GP-PLYP-D3(BJ)": 7.36}, "Hartree–Fock_orbitals_[binding_eV,kinetic_eV,electrons]": [[7.6, 36.8, 2, "moved to the ionisation energy"], [8.3, 42.9, 2], [9.7, 42.9, 2], [10.1, 41.9, 2], [10.6, 52.1, 2], [11.5, 43.0, 2], [11.7, 37.6, 2], [12.3, 45.4, 2], [14.8, 35.0, 6], [15.3, 26.3, 4], [15.7, 29.3, 2], [15.7, 33.8, 4], [16.0, 33.5, 2], [16.3, 30.9, 2], [16.6, 45.1, 2], [16.6, 50.6, 2], [17.8, 36.9, 2], [18.0, 52.3, 2], [19.9, 27.3, 2], [20.6, 36.2, 4], [21.3, 62.1, 2], [24.9, 39.6, 2], [26.8, 36.1, 2], [26.8, 41.2, 4], [29.0, 41.8, 2], [32.6, 37.8, 2], [39.7, 76.7, 2], [66.4, 59.9, 6], [113.8, 45.7, 2], [306.3, 435.9, 20], [560.8, 794.4, 2]], "BEB_cross_section_Å²": {"8 eV": 0.158, "10 eV": 1.0, "12 eV": 2.42, "15 eV": 4.97, "20 eV": 10.6, "30 eV": 19.4, "50 eV": 26.9, "70 eV": 28.6, "100 eV": 28.0, "200 eV": 22.5, "500 eV": 13.3, "1000 eV": 8.13}, "its_peak": {"eV": 76, "Å²": 28.7}, "BEB_rate_coefficient_for_Maxwellian_electrons_m³_per_s": {"kT = 2 eV": {"value": 1.3e-15, "with_the_methods'_highest_and_lowest_ionisation_energies": [1.3e-15, 1.4e-15]}, "kT = 3 eV": {"value": 8e-15, "with_the_methods'_highest_and_lowest_ionisation_energies": [8e-15, 8.3e-15]}, "kT = 5 eV": {"value": 4.3e-14, "with_the_methods'_highest_and_lowest_ionisation_energies": [4.3e-14, 4.4e-14]}, "kT = 10 eV": {"value": 2e-13, "with_the_methods'_highest_and_lowest_ionisation_energies": [2e-13, 2e-13]}}, "on_G₀W₀'s_levels": {"G₀W₀_levels_[binding_eV,kinetic_eV,electrons,make-up]": [[7.4, 41.0, 2, "65% C 2p, 21% Ir 5d"], [7.6, 46.4, 2, "57% C 2p, 31% Ir 5d"], [8.1, 51.2, 2, "76% Ir 5d"], [9.1, 52.6, 2, "75% Ir 5d"], [9.4, 35.5, 2, "80% C 2p"], [10.5, 42.9, 2, "53% C 2p, 40% Ir 5d"], [10.8, 43.8, 2, "40% Ir 5d, 38% C 2p"], [10.9, 38.2, 2, "68% C 2p"], [13.5, 36.9, 6, "75% C 2p"], [14.0, 32.4, 2, "73% C 2p"], [14.3, 27.2, 4, "62% C 2p, 34% H 1s"], [14.4, 34.5, 6, "65% C 2p, 21% H 1s"], [14.6, 49.0, 2, "52% O 2p, 36% C 2p"], [14.8, 40.4, 2, "49% C 2p, 34% O 2p"], [14.9, 33.8, 2, "62% C 2p"], [15.6, 54.4, 2, "41% O 2p, 28% C 2p"], [16.0, 37.8, 2, "56% C 2p, 20% C 2s"], [17.8, 30.5, 2, "50% C 2p, 26% H 1s"], [18.2, 42.1, 2, "39% C 2p, 26% C 2s"], [18.2, 50.9, 2, "29% C 2s, 25% C 2p"], [18.3, 36.6, 2, "48% C 2p, 25% C 2s"], [21.7, 40.8, 2, "37% C 2p, 37% C 2s"], [22.9, 42.1, 4, "55% C 2s, 29% C 2p"], [23.4, 37.1, 2, "53% C 2s, 26% H 1s"], [24.7, 42.4, 2, "74% C 2s"], [27.3, 38.3, 2, "61% C 2s, 25% C 2p"], [33.3, 77.8, 2, "58% O 2s"], [59.5, 60.4, 6, "98% Ir 5p", "DFT's"], [102.7, 46.7, 2, "95% Ir 5s", "DFT's"], [280.3, 435.4, 20, "99% C 1s", "DFT's"], [524.0, 793.7, 2, "100% O 1s", "DFT's"]], "BEB_cross_section_Å²": {"8 eV": 0.233, "10 eV": 1.62, "12 eV": 3.61, "15 eV": 7.04, "20 eV": 14.2, "30 eV": 24.3, "50 eV": 32.2, "70 eV": 33.8, "100 eV": 32.7, "200 eV": 25.9, "500 eV": 15.2, "1000 eV": 9.22}, "its_peak": {"eV": 72, "Å²": 33.8}, "BEB_rate_coefficient_for_Maxwellian_electrons_m³_per_s": {"kT = 2 eV": 2e-15, "kT = 3 eV": 1.1e-14, "kT = 5 eV": 5.8e-14, "kT = 10 eV": 2.6e-13}, "agreement": "Its first level, at 7.36 eV, is 1% below ωB97M-V's vertical ionisation energy without its spin–orbit shift. Its peak is 18% above that on Hartree–Fock's levels, and its rate at kT = 3 eV is 41% above theirs."}, "in_ωB97M-V": {"dipole_moment_D": 2.67, "mean_polarisability_Å³": 22.4}, "atoms_in_ωB97X-D3(BJ)_Å": "Ir 0.000 0.000 0.000; C -0.153 -1.614 1.626; C 1.113 -1.757 0.977; C 1.863 -0.562 1.178; C 1.027 0.340 1.924; C -0.206 -0.329 2.240; H -0.944 -2.363 1.641; H 1.443 -2.632 0.418; H 2.878 -0.369 0.837; H 1.315 1.333 2.266; H -1.022 0.069 2.840; C -2.952 -0.868 -1.234; C -1.478 -0.741 -1.288; C -0.352 -0.878 -1.871; C 0.492 -1.286 -3.017; H -3.420 0.127 -1.171; H -3.264 -1.432 -0.341; H -3.339 -1.383 -2.129; H 1.280 -1.984 -2.693; H 0.995 -0.409 -3.454; H -0.111 -1.773 -3.800; C -0.165 1.676 -0.709; O -0.273 2.733 -1.160", "run_times": ["ωB97X-D3(BJ) relaxations of a neutral species, with its vibrations, and its single points in four functionals and with spin–orbit coupling, and its ions at that structure, its Hartree–Fock orbitals and its dipole in small fields, in PySCF (23 atoms): 1,877 s on 16 vCPUs (AMD EPYC).", "ωB97X-D3(BJ) single points of a neutral and its cation, with the neutral's Hartree–Fock orbitals and G0W0 levels, in PySCF (23 atoms): 314 s on 16 vCPUs (Intel Xeon)."]}